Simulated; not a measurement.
{"formula": "HgCrBr3", "space_group": "R-3", "property": "magnetocrystalline anisotropy and orbital moments", "method": {"name": "r²SCAN with spin–orbit coupling, in the projected form, by second variation", "program": "dft", "known_error": "On insulators with first-row d³ or high-spin d⁵ ions in our tests, it missed the measured anisotropy by up to 0.35 meV per magnetic atom. On eight of those in the DFT code, second variation missed by up to 0.13 meV, which was half of that crystal's measured value, and gave the wrong sign for one with a tiny anisotropy. r²SCAN has no unique form for spins that can tilt. On 60 random magnets with small cells, in the DFT code but with older PAW data and coarser k-meshes, the spin–orbit part in its multicollinear form, which we trust less, differed from the projected form's by a median of 21%, and had the other sign for 6. In the projected form, second variation came within 10% of self-consistent runs for 56 of the 58 of those that had both."}, "notes": ["These values belong to the calculated collinear order, which may well not be the real one, and another order would have others.", "With so heavy an element, second variation can be a third off a self-consistent result.", "The anisotropy is for 0 K, and includes the dipolar energy. We haven't tested the orbital moments against measurements.", "The remaining notes are on the crystal's structure and ground state.", "In our tests on five chlorides and bromides, the gap in r²SCAN with a U was up to 1.5 eV too narrow.", "r²SCAN+U+rVV10 can choose the wrong magnetic order, or give one to a crystal that really has none."], "caution": "Some of these results are doubtful; see the notes after them.", "values": {"anisotropy_constant_MJ_per_m3": 0.052, "anisotropy_energy_meV_per_magnetic_atom": 0.05, "easy_axis": "c", "direction_is_clear_of_the_known_error": false, "spin_magnetisation_T": 0.23, "orbital_moments_μB": {"spins along c": {"Cr": 0.016, "Br": 0.005}, "spins along a": {"Cr": 0.013, "Br": 0.004}}}, "structure": {"cell": {"a": 6.308, "c": 26.771}, "sites": [["Hg", "6c", 0, 0, 0.1638], ["Cr", "6c", 0, 0, 0.333], ["Br", "18f", 0.0012, 0.3515, 0.0541]], "relaxed_in": "r²SCAN+U+rVV10 (U = 1 eV on Cr)", "starting_structure": "a calculated one from the Alexandria database"}, "ground_state": {"method": "r²SCAN+U+rVV10", "program": "dft", "energy_above_hull_meV_per_atom": 82, "magnetic_order": "ferromagnetic", "kind_of_order_is_decided_in_this_method": false}, "notes_on_the_results": {"notes": ["Spin–orbit coupling is added to the collinear state by second variation. In r²SCAN the spin moments within atomic spheres are Cr 2.85, Br −0.03 μB. This calculation leaves out the U, so its moments and gap differ from the ground state's. Without spin–orbit coupling, and on a rough k-mesh, the gap is about 0.6 eV.", "The easy axis comes out as c. Spins at right angles to it, along a, cost 0.050 meV per magnetic atom more, so K = 0.052 MJ/m³. K is less than semilocal functionals usually miss by in an insulator, so which direction is easier isn't settled.", "In meV per magnetic atom, the energy along a less that along c is made of +0.081 from spin–orbit coupling in second variation and −0.031 from the dipolar fields between the atoms (without a sample's shape). Half the change in each element's spin–orbit energy is Hg −0.003, Cr +0.012, Br +0.070. That splits what two elements cause together equally between them, and would add up to the first part if second order were exact.", "Orbital moments are means over a site's atoms, projected on orthogonalised (Löwdin) atomic orbitals, in second variation, and positive where parallel to the atom's spin.", "The anisotropy field 2|K|/M would be 0.57 T and the hardness 1.12, but no field, magnetic hardness or energy product is given as a value, since K's sign isn't settled.", "The dipolar part is summed over the spin density of the run without spin–orbit coupling. It leaves out each atom's field on itself, taking an atom to be all the points that lie nearest to it.", "In its projected form, r²SCAN sees the spin density only along the direction that is being tested, so a tilt of the spins away from that direction has no exchange field.", "The finest k-mesh has 392 points, with a smearing of 0.05 eV. The directions are compared by their free energies at that smearing. The PAW data and the cutoff, of 528 eV, are the defaults of the DFT code.", "The remaining notes are on the crystal's structure and ground state.", "The magnetic order is undecided, since the lowest states are too close to rank with confidence.", "The gap depends on the order: in r²SCAN+U+rVV10 and on the same k-points, another state, with opposed spins and no net moment, has a gap that is 0.05 eV wider."]}, "run_times": {"this_property": ["r²SCAN single point (10 atoms, 49 k-points, spin-polarised): 7 s on 4 vCPUs (AMD EPYC).", "NumPy and SciPy, dipolar sum over the spin density: 6 s on 4 vCPUs (AMD EPYC).", "r²SCAN single point with force-theorem magnetic anisotropy, continued from the converged state, 2 runs (10 atoms, 49 k-points, spin-polarised): 20 s and 60 s (392-point k-mesh for the non-self-consistent bands) on 4 vCPUs (AMD EPYC).", "Together these used 6.2 vCPU-minutes."]}}